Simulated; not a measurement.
{"fragment": "SiH2I", "formula": "SiH2I", "covered_by": "PF3*, 2 in the cell, or 1.8 a nm²", "face": "CoSi₂(111)", "about": "Part of a network of reactions for the thermal atomic layer deposition of CoSi2 on itself. The slab was cut from the crystal at rev-vdW-DF2's lattice (a = 5.349 Å), and is 10.7 Å thick, with its lowest 50% of atoms held and Si outermost. In rev-vdW-DF2 it had the lowest surface energy of 18 endings of 9 low-index faces that aren't polar, each in its smallest cell, at chemical potentials midway between those of the film's equilibria with its two neighbouring solids. In rev-vdW-DF2's tests of this slab with Cl, CO and an adatom, a finer k-mesh than the energies' moved an energy of adsorption by up to 0.02 eV (1.6%), a wider cell (where the site was the same) by 0.01 eV (1.2%), and more held layers by 0.09 eV (7.5%), where the percentages are of those energies' mean size.", "method": "Plane-wave PAW DFT in our DFT code. rev-vdW-DF2 made the structures and vibrations, from starts that learned potentials proposed, and r²SCAN+rVV10, optB88-vdW and RPBE are single points on those structures. optB88-vdW is close kin to rev-vdW-DF2, so their agreement shows little. RPBE has no dispersion, so it binds large fragments too weakly, to the slab and to each other. A star marks what is adsorbed. Energies are electronic, with no zero-point energy unless they say so. PET-MAD ran with D3 dispersion. The slab is Co36Si72, with its lowest 54 atoms held, in a cell of 1.12 nm² by 27.5 Å, with a dipole correction. Its k-mesh is 2×2 shifted for structures and 3×3 shifted for energies, which are extrapolated from a Gaussian smearing of 0.2 eV. Each energy had a search for lower electronic states. rev-vdW-DF2's also tested for a magnet, and the other methods have spin only where it found one. In a bond or a structure the slab's atoms are marked (s) and the layer's (l), and z is from the slab's highest atom under the layer alone. Atoms count as bonded within 1.22 times the sum of their covalent radii plus 0.1 Å, and hollows of different stacking aren't told apart. Wavenumbers are with the slab held still, so by the reduced mass the stretch of a bond to one of its atoms is too low, by up to about half where that atom is much the lighter. The layer is held still too, so the stretch of a heavy atom's bond to one of its light atoms can be several times too low. The layer's copies are spectators, and whatever the equation names is added to them. Every structure has that same count, which stay whole on the slab but are arranged anew, and its energy is taken against the layer alone, as its own search arranged it, which needn't be the lowest way. What is added can squeeze the spectators into the rest of a small cell, which can cost more than on a wide face at this coverage. Only a metal atom that is added, bare or in a complex, may bond to spectators, and not if one of its ligands is their like. Any other bond to one counts as another species, and so as another step. Whether such a layer would form, or last at a process's temperature, isn't tested here.", "the_layer_alone_in_rev-vdW-DF2": {"copies_by_their_bonds": {"P to 1 Co": 2}}, "known_errors": ["Against 9 binding energies of H, O and small molecules on Ru, Rh and Ir, derived from measurements, the mean absolute error was 0.33 eV (29% of the mean size) in rev-vdW-DF2, 0.49 (43%) in r²SCAN+rVV10, 0.33 (29%) in optB88-vdW and 0.29 (25%) in RPBE. In rev-vdW-DF2, all of them were too strong. RPBE's error is mostly that of NH₃ and two alkanes, which it binds too weakly or not at all. In rev-vdW-DF2, 7 differences between them of over 0.2 eV (0.61 on average) were 25% off, and 100% had the right sign. So rev-vdW-DF2 missed our pass mark (0.2 eV and 25%, with differences under 50% off and 85% right in sign). Trends between faces are barely tested. No measured case had a halogen, a precursor or a large ligand, or was on Mo or a compound.", "That check is of clean faces. Among spectators only two values were checked, water's binding among O on Ru and CO's barrier to burning among O on Rh (with 0.44 of a layer, against the measured 0.5), and the mean absolute error was 0.18 eV (20% of the mean size) in rev-vdW-DF2, 0.33 (37%) in r²SCAN+rVV10, 0.18 (21%) in optB88-vdW and 0.27 (30%) in RPBE. These are too few for a pass.", "A lower arrangement may exist. A fragment that is no step's reactant has seldom had such a start.", "Of 161 random states and tops on covered faces, a search twice as long from another seed found one lower by over 0.1 eV for 29 (18%), by 1.12 eV at most, and only a higher one for 25. It found one for 1 of the 2 that had none.", "In 14 random cases with no spin in the narrower cells, VASP's r²SCAN+rVV10 gave the saddles' heights over their two ends within 0.008 eV of this program's on average (1.0% of their mean size), and 0.04 eV at worst."], "search": "The learned potential PET-MAD relaxed 65 starts, and then 32 changes to the lowest. Some were set aside, as it broke up (3 starts); a spectator broke up (1 start). Another learned potential relaxed the lowest again. DFT relaxed 5 of the proposed structures.", "reaction": "SiH4(g) + HI(g) → SiH2I* + 1.5 H2(g)", "its_energy_eV": {"covered": {"rev-vdW-DF2": -1.78, "r²SCAN+rVV10": -1.98, "optB88-vdW": -1.76, "RPBE": -0.99, "range": "0.99 eV, 61% of their mean size (0.22 eV without RPBE)", "signs": "agree"}, "clean": {"rev-vdW-DF2": -1.8, "r²SCAN+rVV10": -1.96, "optB88-vdW": -1.77, "RPBE": -1.09}}, "rise_from_the_clean_face_eV": {"rev-vdW-DF2": 0.02, "r²SCAN+rVV10": -0.02, "optB88-vdW": 0.01, "RPBE": 0.1, "range": "0.12 eV, of values near zero (0.04 eV without RPBE)", "signs": "too near zero to tell"}, "in_rev-vdW-DF2": {"bonded": "Si to 1 Co and 1 Si", "bonded_on_the_clean_face": "Si to 1 Co and 1 Si", "bonds_to_the_slab_Å": {"Si1–Co(s)": [2.32], "Si1–Si(s)": [2.82]}, "own_bonds_Å": {"Si1–H2": 1.5, "Si1–H3": 1.5, "Si1–I4": 2.55}, "bader_charge_e": 0.0, "bader_charges_e": {"Si1": 1.72, "H2": -0.63, "H3": -0.63, "I4": -0.46}, "work_function_eV": {"the_layer_alone": 5.28, "with_it": 5.39}, "wavenumbers_cm-1": "13 35 71 100 246 300 443 654 706 881 2079 2090", "to_the_nearest_spectators_Å": ["I4–F(l) 3.94", "I4–F(l) 4.53"], "structure_Å": "Si1 0.00 0.00 1.81; H2 1.21 0.64 2.42; H3 -1.21 0.65 2.42; I4 0.00 -2.23 3.04; Co(s) 0.00 -0.11 -0.51; Si(s) 0.00 2.13 -0.04; F(l) 1.18 -5.96 2.60; F(l) -4.49 -2.69 2.58"}, "run_times": ["a search for a fragment's layers with the learned potential PET-MAD (144 atoms): 6,274 s on 16 vCPUs (AMD EPYC).", "anneals by molecular dynamics, and relaxations with a learned potential, and not DFT (116 atoms): 152 s on one shared H100.", "relaxations with a learned potential, and not DFT, 2 runs (116 to 120 atoms): 1 s each on one shared H100.", "rev-vdW-DF2 relaxation of a slab in our DFT code, 8 runs (116 to 120 atoms): 50 to 579 s each on 16 vCPUs (AMD EPYC, Intel Xeon).", "rev-vdW-DF2 single point on a slab in our DFT code, with a search for lower electronic states, 3 runs (116 to 120 atoms): 21 to 687 s each on 16 vCPUs (AMD EPYC, Intel Xeon).", "a search for a fragment's poses with the learned potential PET-MAD (112 atoms): 257 s on 16 vCPUs (AMD EPYC).", "a search for a fragment's poses among spectators with the learned potential PET-MAD (120 atoms): 590 s on 16 vCPUs (AMD EPYC).", "r²SCAN+rVV10 single point on a slab in our DFT code, with a search for lower electronic states, 2 runs (116 to 120 atoms): 209 to 380 s each on 16 vCPUs (AMD EPYC, Intel Xeon).", "optB88-vdW single point on a slab in our DFT code, with a search for lower electronic states, 2 runs (116 to 120 atoms): 54 to 100 s each on 16 vCPUs (AMD EPYC).", "RPBE single point on a slab in our DFT code, with a search for lower electronic states, 2 runs (116 to 120 atoms): 58 to 64 s each on 16 vCPUs (AMD EPYC).", "rev-vdW-DF2 force constants of an adsorbate by finite differences in our DFT code (120 atoms): 722 s on 16 vCPUs (Intel Xeon)."]}